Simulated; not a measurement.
{"formula": "LiSnF5", "space_group": "C2/c", "property": "Mössbauer parameters", "of": {"nucleus": "119Sn"}, "method": {"name": "r²SCAN", "program": "dft", "known_error": "In our tests its isomer shifts missed 27 measured ones by 0.12 mm/s on average, and its splittings were typically a quarter off, and too large for tin(II)."}, "notes": ["The parameters are for atoms at rest. Velocities are for the γ ray of 23.87 keV. The splitting has the sign of eQVzz, for the excited level's tabulated quadrupole moment Q of −132 mb (Stone, IAEA, INDC(NDS)-0833, 2021).", "The isomer shift is against CaSnO₃ or SnO₂, from the density at the nucleus by a straight line that is fitted to the measured shifts of 27 sites. How well it ranks similar crystals hasn't been tested.", "Spin–orbit coupling is left out, which can move the gradients at and beside Sn. In our tests it moved some heavy elements' by next to nothing, and Bi's in Bi₂Se₃ by over half.", "The remaining notes are on the crystal's structure and ground state.", "The gap of a halide in r²SCAN is typically 25 to 35% too narrow, by our tests."], "values": {"sites": {"Sn": {"isomer_shift_mm_per_s": -0.29, "quadrupole_splitting_mm_per_s": -1.48, "Vzz_1e21_V_per_m2": 17.9, "asymmetry": 0.05, "Vzz_axis": "towards a neighbouring F"}}}, "structure": {"cell": {"a": 8.201, "b": 7.079, "c": 7.886, "beta": 119.65}, "sites": [["Li", "4e", 0, 0.4248, 0.25], ["Sn", "4a", 0, 0, 0], ["F", "4e", 0, 0.9208, 0.25], ["F", "8f", 0.0381, 0.2612, 0.453], ["F", "8f", 0.231, 0.4583, 0.8512]], "relaxed_in": "r²SCAN", "starting_structure": "a calculated one from the Alexandria database"}, "ground_state": {"method": "r²SCAN", "program": "dft", "energy_above_hull_meV_per_atom": 8, "magnetic_order": "none"}, "notes_on_the_results": {"notes": ["By Löwdin's projections, Sn's valence shell holds 0.70 s and 1.17 p electrons, of which the p orbital along the axis of Vzz holds 0.39 electrons, and the two across it 0.39 each on average. These counts move charge from anions to cations, so they compare only between sites with like neighbours, and to about 0.03 electron. In our tests an imbalance of under 0.2 electron followed the gradient poorly. In a few test crystals an s electron was worth about +3.6 mm/s of shift, and a p electron −0.4."]}, "run_times": {"this_property": ["r²SCAN single point with electric field gradients (14 atoms, 192 k-points): 25 s on 4 vCPUs (Intel Xeon).", "r²SCAN single point (14 atoms, 192 k-points): 17 s on 4 vCPUs (AMD EPYC).", "Together these used 2.8 vCPU-minutes."]}}